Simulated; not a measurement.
{"formula": "Mg2Ni2Cu", "space_group": "P4/mbm", "property": "optical response and colour of a metal", "method": {"name": "r²SCAN", "program": "dft", "known_error": "In our tests on 21 metals, its reflectance near 633 nm missed the measured one by 4 percentage points in the median, but by 19 to 28 in copper, TiN and AuAl₂, and in an earlier test by 38 in VN."}, "notes": ["The spectrum is that of independent particles, without local fields or spin–orbit coupling. The free electrons' damping isn't calculated, but taken as 0.1 eV. The transitions between bands are smeared by 0.1 eV, and their lifetimes, which would smooth peaks and dips, are left out.", "A reflectance is a flat surface's at normal incidence, and the colour is that of its mirror reflection in daylight. They and ε are means over polarisations. The film is free-standing and has that mean ε, and the sunlight is AM1.5G. The sphere is far smaller than the wavelength, and a value for a range is a mean over photon energy.", "r²SCAN puts the filled d bands of Cu too high, so any transitions from them begin too low, in a true metal by some tenths of an eV.", "The lowest plasmon is taken as the first energy at which ε₁ rises through zero with an ε₂ under 2, or under 5 if that zero is sharp. The strongest peak of energy loss can lie far higher. Over 8 eV ε₁ often grazes zero, so the plasmon can be many eV wide, and another zero could have counted. Its energy hasn't been tested against measurement."], "structure": {"cell": {"a": 6.058, "c": 3.883}, "sites": [["Mg", "4g", 0.1736, 0.6736, 0], ["Ni", "4h", 0.3691, 0.8691, 0.5], ["Cu", "2b", 0, 0, 0.5]], "relaxed_in": "r²SCAN", "starting_structure": "a calculated one from the Alexandria database"}, "values": {"unscreened_plasma_energy_of_free_electrons_eV": 4.4, "least_unscreened_plasma_energy_over_polarisations_eV": 2.94, "polarisation_of_plasmon_and_onset": "along c", "lowest_plasmon_eV": 9.38, "interband_onset_eV": null, "reflectance_percent": {"450 nm": 55, "550 nm": 54, "633 nm": 56, "650 nm": 56}, "permittivity_at_633_nm": {"ε1": -0.83, "ε2": 21}, "interband_ε2": {"0.5 eV": 27, "0.75 eV": 46, "1 eV": 28, "1.25 eV": 19, "1.5 eV": 23, "2 eV": 20, "3 eV": 14, "5 eV": 4.6}, "plasmonic_quality_−ε1/ε2_at_633_nm": 0.04, "colour_CIELAB": {"L*": 79, "a*": 1, "b*": -1, "C*": 1}, "sunlight_absorbed_by_an_opaque_piece_percent": 41, "daylight_through_a_10_nm_film_percent": 22, "width_of_hyperbolic_range_eV": 0.05, "absorption_of_a_small_sphere_in_water_um2_per_um3": {"400 to 700 nm": 15, "700 to 1350 nm": 5.8}, "mean_interband_ε2_from_800_to_2500_nm": 30}, "ground_state": {"method": "r²SCAN", "program": "dft", "energy_above_hull_meV_per_atom": 97, "magnetic_order": "none"}, "notes_on_the_results": {"notes": ["The free electrons' plasma energy is 4.40 eV (2.9 across c and 6.4 along c). The plasmon is given for light polarised along c, where the crystal conducts best. That polarisation's ε₁ first rises through zero at 2.35 eV, but with an ε₂ of 12 that is too damped to count as a plasmon. The lowest zero that is sharp, or has little loss, is the plasmon at 9.38 eV.", "Up to 8 eV, the mean ε₂ of the transitions between bands has a local peak of 47 at 0.7 eV. For light polarised along c, the ε₂ of the transitions between bands is already over 1 at 0.3 eV, the lowest energy that is looked at, so no onset is given. A clear window, in which it stays under 1 just above the plasmon, is looked for only where the plasmon lies under 5 eV.", "At 633 nm, by axis, ε is 1.0 + 25i across c and −4.6 + 14i along c.", "The absorption of a small sphere of it in water has no strong, clear peak between 0.5 and 5 eV, but rises to 101 μm² per μm³ by 5 eV. The sphere's plasmon needs ε₁ near −3.5 and a small ε₂.", "From 0.47 eV to 0.52 eV the crystal is hyperbolic: ε₁ is negative for one polarisation and positive for another, and in both larger in size than ε₂. The loss matters least at 0.49 eV, where ε is 36 + 35i across c and −150 + 54i along c. Its lower end is set by the positive ε₁, and just beyond it ε is 31 + 32i across c. Its upper end is set by the positive ε₁, and just beyond it ε is 41 + 41i across c."]}, "run_times": {"this_property": ["r²SCAN single point with independent-particle optics (10 atoms, 400 k-points, 200-point k-mesh for the optics, 143 bands, k·p interpolation between the k-points): 2.9 min on 4 vCPUs (Intel Xeon)."]}}